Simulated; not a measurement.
{"formula": "SrAl2O4", "space_group": "P2_1", "property": "the band gap in LAK, TASK, mTASK or HLE17, semilocal stand-ins for a hybrid", "method": {"name": "a meta-GGA made for gaps, starting from the crystal as relaxed in r²SCAN", "program": "VASP 6.6.1", "settings": {"functional": "LAK"}, "run_in": "LAK", "in_general": "Each meta-GGA is self-consistent on the ground state's structure and magnetic order, without spin–orbit coupling. Against measured gaps, our mean signed errors for s–p semiconductors and for insulators over 4.5 eV were: TASK +0.1 and −0.5 eV, mTASK +0.4 and +0.5, LAK −0.2 and −2.4, HLE17 −0.3 and −1.7, and r²SCAN −0.6 and −2.5. All were low for oxides with empty d shells, and TASK averaged −0.7 in oxides and fluorides. VASP gives the levels, and our own scripts find the band edges. Any check in GPAW calls Libxc through a wrapper of our own for LAK and HLE17, and makes some of its PAW files afresh."}, "values": {"band_gap_in_LAK_in_eV": 4.94, "excess_of_the_least_direct_gap_over_the_band_gap_in_LAK_in_eV": 0.08}, "structure": {"cell": {"a": 5.164, "b": 8.808, "c": 8.445, "beta": 93.5}, "sites": [["Sr", "2a", 0.199, 0, 0.0303], ["Sr", "2a", 0.2516, 0.9929, 0.4898], ["Al", "2a", 0.2, 0.323, 0.32], ["Al", "2a", 0.2222, 0.3247, 0.7082], ["Al", "2a", 0.2713, 0.6547, 0.2], ["Al", "2a", 0.2883, 0.662, 0.8099], ["O", "2a", 0.0623, 0.1985, 0.8287], ["O", "2a", 0.0979, 0.8276, 0.7941], ["O", "2a", 0.1016, 0.5093, 0.7322], ["O", "2a", 0.1181, 0.275, 0.5131], ["O", "2a", 0.3439, 0.5027, 0.3282], ["O", "2a", 0.3541, 0.6064, 0.0082], ["O", "2a", 0.4083, 0.1769, 0.2687], ["O", "2a", 0.4369, 0.8218, 0.2639]], "relaxed_in": "r²SCAN", "starting_structure": "a measured one from the Crystallography Open Database"}, "notes_on_the_results": {"notes": ["Band gap in LAK, by VASP, on the structure that r²SCAN gave: 4.94 eV, indirect, from the zone-boundary point k = (0.5, 0, 0) to Γ. The least direct gap is 5.03 eV, at Γ. Here k is in the reciprocal axes of the conventional cell.", "Band gap in r²SCAN itself, by our DFT code in the ground state: 4.92 eV, indirect, from the zone-boundary point k = (0.5, 0, 0) to Γ."]}, "run_times": {"this_calculation": ["VASP, LAK ground state and band-edge search (28 atoms, 24 k-points): 11 min on 16 vCPUs (AMD EPYC)."]}}